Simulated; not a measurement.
{"formula": "SrRhIrO6", "space_group": "P312", "property": "a calculation that gave no result", "of": {"calculation": "the phonons' Boltzmann equation", "settings": {"functional": "r2SCAN", "temperature": 300, "grain": 100}}, "method": {"name": "the phonons' Boltzmann equation, for the crystal as relaxed in r²SCAN", "program": "dft"}, "notes": ["The remaining notes are on the crystal's structure and ground state.", "The magnetic orders were compared without spin–orbit coupling, which is strong on Rh and Ir, and can change which is lowest.", "r²SCAN can choose the wrong magnetic order, or give one to a crystal that really has none."], "caution": "The crystal's structure or ground state is in some doubt; see the notes after the results.", "structure": {"cell": {"a": 5.21, "c": 5.323}, "sites": [["Sr", "1a", 0, 0, 0], ["Rh", "1d", "1/3", "2/3", 0.5], ["Ir", "1f", "2/3", "1/3", 0.5], ["O", "6l", 0.3755, 0.0053, 0.6983]], "relaxed_in": "r²SCAN", "starting_structure": "a calculated one from the Alexandria database"}, "ground_state": {"method": "r²SCAN", "program": "dft", "energy_above_hull_meV_per_atom": 26, "magnetic_order": "antiferromagnetic"}, "notes_on_the_results": {"notes": ["The conductivity isn't settled, since in 2 of the first 2 pairs of displaced supercells the electrons settled with other magnetic moments than the crystal's at rest. The supercells have other k-points and another smearing than the ground state, which can change a metal's moments too.", "The remaining notes are on the crystal's structure and ground state.", "In its magnetic order, a distortion strains the crystal by up to 1.3% and shifts atoms by up to 0.02 Å, which is averaged out in the structure that is given.", "Without a U, the gap in r²SCAN of a compound with moments on an open d shell can be several times too narrow."]}, "run_times": {"this_calculation": ["Drawing of randomly displaced supercells: 2 s on 4 vCPUs (AMD EPYC).", "r²SCAN single point, 4 runs (spin-polarised): from 69 s (54 atoms, 36 k-points) to 2.9 min (90 atoms, 18 k-points) on 16 vCPUs (AMD EPYC), summing to 8.4 min.", "Together these used 2.2 vCPU-hours."]}}